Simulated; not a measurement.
{"formula": "Mg2Au3Zn4", "space_group": "C2/m", "property": "Bader charges", "method": {"name": "r²SCAN, with Bader's analysis of the density", "program": "our DFT code", "known_error": "In our tests on over 100 crystals, our DFT code's and VASP's mean charges of an element differed by 0.01 e in the median, and by about 0.3 e at most, in perchlorates, where our DFT code's match a calculation with all the electrons."}, "notes": ["Sites are numbered by element in the order of the structure's list, and are given only where an element's atoms differ by 0.05 e or more.", "A Bader charge is not an oxidation state: in a salt it's usually smaller, and in an alloy it also counts how the atoms share the space.", "Our own script averages the atoms' charges, and gives any maximum of the density on a bond between two like atoms of a non-metal or metalloid to those atoms.", "Electrons between the atoms, as in an electride, count as an atom's unless the density has a maximum there.", "The values leave out spin–orbit coupling."], "values": {"mean_charges_e": {"Mg": 1.61, "Au": -1.19, "Zn": 0.09}, "charges_of_unlike_sites_e": {"Au1": -1.44, "Au2": -1.06, "Zn1": 0.18, "Zn2": -0.01}, "mean_basin_volumes_Å3": {"Mg": 5.6, "Au": 23.9, "Zn": 15.0}}, "structure": {"cell": {"a": 8.837, "b": 3.996, "c": 8.454, "beta": 106.57}, "sites": [["Mg", "4i", 0.34, 0, 0.773], ["Au", "2a", 0, 0, 0], ["Au", "4i", 0.3274, 0, 0.4218], ["Zn", "4i", 0.0002, 0, 0.6579], ["Zn", "4i", 0.3293, 0, 0.1044]], "relaxed_in": "r²SCAN", "starting_structure": "a calculated one from the Alexandria database"}, "ground_state": {"method": "r²SCAN", "program": "our DFT code", "energy_above_hull_meV_per_atom": 62, "magnetic_order": "none"}, "run_times": {"this_property": ["Our DFT code, r²SCAN single point with Bader charges (9 atoms, 640 k-points): 15 s on 16 vCPUs (AMD EPYC)."]}}